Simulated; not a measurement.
{"formula": "Rb2Sn2O3", "space_group": "R-3m", "property": "large polarons", "method": {"name": "r²SCAN, by Fröhlich's model and Feynman's solution of it, from the band masses, the Born charges and the vibrations at Γ", "program": "dft", "known_error": "In our tests on six simple semiconductors and halides, the electrons' coupling lay within 20% of the value that follows from measurements in five (listed by Devreese, arXiv:cond-mat/0004497) and was half of it in CuCl (whose measured phonon we took from memory), and holes, edges of d or f bands and compounds of Pb, Bi or Po weren't tested."}, "notes": ["Spin–orbit coupling is left out. Where an edge is made of the levels of Sn, other than s levels, it can change that carrier's mass severalfold, and the other values change with the mass.", "Masses are in electron masses, at the polar phonons' energy from each band edge, and α is the Fröhlich coupling. The model leaves out short-range forces, which can trap a carrier whatever its α.", "The remaining notes are on the crystal's structure and ground state.", "The gap in r²SCAN is typically 20 to 30% too narrow, by our tests."], "caution": "Some of these results are doubtful; see the notes after them.", "structure": {"cell": {"a": 6.111, "c": 15.128}, "sites": [["Rb", "3a", 0, 0, 0], ["Rb", "3b", 0, 0, 0.5], ["Sn", "6c", 0, 0, 0.2357], ["O", "9d", 0.5, 0, 0.5]], "relaxed_in": "r²SCAN", "starting_structure": "a measured one from the Crystallography Open Database"}, "values": {"electron_frohlich_coupling": 1.49, "electron_polaron_binding_meV": 59, "electron_polaron_mass_m_e": 0.61, "hole_frohlich_coupling": 1.16, "hole_polaron_binding_meV": 46, "hole_polaron_mass_m_e": 0.31, "mean_longitudinal_polar_phonon_meV": 39}, "ground_state": {"method": "r²SCAN", "program": "dft", "energy_above_hull_meV_per_atom": 0, "magnetic_order": "none"}, "notes_on_the_results": {"notes": ["ε∞ is 4.44 and ε₀ is 9.01, and 1/ε∞ − 1/ε₀, as a mean over directions, is 0.114. The longitudinal polar modes that screen most lie between 15 and 88 meV. One mean stands for them only roughly.", "Electrons, at Γ: the conductivity mass is 0.46, and α uses ⟨√m⟩² = 0.42, over 2 bands. Summed over the polar modes, α is 1.49, and with a mean phonon of 39 meV the length √(ħ/2mω) is 15.2 Å. The polaron is bound by 59.5 meV, and its mass is 0.61. By direction and band, the masses run from about 0.16 to 0.84 or more, so one mass stands for them only roughly.", "Holes, at Γ: the conductivity mass is 0.25, and α uses ⟨√m⟩² = 0.26. Summed over the polar modes, α is 1.16, and with a mean phonon of 39 meV the length √(ħ/2mω) is 19.5 Å. The polaron is bound by 46.1 meV, and its mass is 0.31.", "With so narrow a calculated gap, ε∞ and a light band's mass can be far off, and the polarons' values with them."]}, "run_times": {"this_property": ["r²SCAN DFPT Γ-point phonons, permittivity and Born charges with their ground state (7 atoms, 5×5×5 k-mesh, 7×7×7 k-mesh for the density and further k-points of its own for the field's response): 23 s on 16 vCPUs (AMD EPYC).", "r²SCAN single point with band energies (7 atoms, 4×4×4 k-mesh, bands at 56 k-points): 10 s on 4 vCPUs (AMD EPYC).", "Together these used 6.8 vCPU-minutes."]}}